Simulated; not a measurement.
{"formula": "Lu2ReC2", "space_group": "Pnma", "property": "Bader charges", "method": {"name": "r²SCAN, with Bader's analysis of the density", "program": "our DFT code", "known_error": "In our tests on over 100 crystals, our DFT code's and VASP's mean charges of an element differed by 0.01 e in the median, and by about 0.3 e at most, in perchlorates, where our DFT code's match a calculation with all the electrons."}, "notes": ["Sites are numbered by element in the order of the structure's list, and are given only where an element's atoms differ by 0.05 e or more.", "A Bader charge is not an oxidation state: in a salt it's usually smaller, and in an alloy it also counts how the atoms share the space.", "Our own script averages the atoms' charges, and gives any maximum of the density on a bond between two like atoms of a non-metal or metalloid to those atoms.", "Electrons between the atoms, as in an electride, count as an atom's unless the density has a maximum there.", "The values leave out spin–orbit coupling."], "structure": {"cell": {"a": 6.439, "b": 4.959, "c": 9.621}, "sites": [["Lu", "4c", 0.0371, 0.25, 0.2172], ["Lu", "4c", 0.1754, 0.25, 0.5582], ["Re", "4c", 0.2141, 0.25, 0.8707], ["C", "4c", 0.3282, 0.25, 0.055], ["C", "4c", 0.4456, 0.25, 0.7411]], "relaxed_in": "r²SCAN", "starting_structure": "a calculated one from the Materials Project"}, "values": {"mean_charges_e": {"Lu": 1.71, "Re": 0.05, "C": -1.73}, "charges_of_unlike_sites_e": {"Lu1": 1.66, "Lu2": 1.75, "C1": -1.82, "C2": -1.64}, "mean_basin_volumes_Å3": {"Lu": 13.8, "Re": 21.7, "C": 13.7}}, "ground_state": {"method": "r²SCAN", "program": "our DFT code", "energy_above_hull_meV_per_atom": 0, "magnetic_order": "none"}, "run_times": {"this_property": ["Our DFT code, r²SCAN single point with Bader charges (20 atoms, 288 k-points): 39 s on 16 vCPUs (Intel Xeon)."]}}